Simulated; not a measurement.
{"formula": "AgW(PO4)2", "space_group": "C2/m", "property": "magnetic ordering temperature, exchange couplings and magnons", "method": {"name": "r²SCAN+U (U = 3 eV on W) fit to collinear orders' energies, with a classical Monte Carlo", "program": "The DFT code and UppASD 6.0.2", "known_error": "On oxides and fluorides with a U it was mostly too low, and came within a quarter of the measured ordering temperature for 7 of 9 in our first test but only 1 of 11 in a second, where it gave 0.1 to 2 times the measured one, and it was far too high for a ferromagnetic iodide."}, "notes": ["These values belong to the calculated collinear order, which may well not be the real one, and another order would have others.", "The couplings are from the energies of collinear orders, with the relaxed crystal held. 17 runs were made, in cells of up to 48 atoms. The k-meshes have 16 to 32 points.", "The model leaves out anisotropy, which can hold a collinear order against a small gain.", "The Curie–Weiss temperature is much rougher than an ordering temperature, and can have the wrong sign where couplings compete.", "A coupling's neighbours are the number of such pairs that an atom of its first site has, on average.", "With the same couplings, quantum spins S would have mean-field and Curie–Weiss temperatures (S + 1)/S times as large as these classical ones.", "With a U the couplings and magnons may still be too strong. Classical spins order too low, which can hide that in the temperature.", "The values leave out spin–orbit coupling.", "The remaining notes are on the crystal's structure and ground state.", "The gap in r²SCAN+U may be too narrow, but a U on Mo or W can also open a gap in a crystal that is really a metal.", "The magnetic orders were compared without spin–orbit coupling, which is strong on W, and can change which is lowest.", "r²SCAN+U can choose the wrong magnetic order, or give one to a crystal that really has none.", "A U can give moments to a compound with one d electron that really has none, as it does the metal SrVO₃, and VO₂, whose ions really pair.", "With a U, an order of the d orbitals can distort a crystal far more than it really does."], "caution": "Some of these results are doubtful; see the notes after them.", "structure": {"cell": {"a": 8.373, "b": 5.285, "c": 7.802, "beta": 96.47}, "sites": [["Ag", "2a", 0, 0, 0], ["W", "2c", 0, 0, 0.5], ["P", "4i", 0.3299, 0, 0.2962], ["O", "4i", 0.2216, 0, 0.4456], ["O", "4i", 0.2439, 0, 0.1199], ["O", "8j", 0.058, 0.2648, 0.6721]], "relaxed_in": "r²SCAN+U (U = 3 eV on W)", "starting_structure": "a calculated one from the Alexandria database"}, "values": {"neel_temperature_K": null, "mean_field_temperature_K": null, "curie_weiss_temperature_K": 1.7, "model_keeps_the_order": false, "magnon_bandwidth_meV": null, "mean_spins_with_what_they_induce_μB": {"W": 1.0}, "chief_couplings": [{"pair": "W–W", "distance_Å": 4.95, "neighbours": 4, "spins": "half opposed", "J_meV": 0.68}, {"pair": "W–W", "distance_Å": 5.28, "neighbours": 2, "spins": "opposed", "J_meV": -1.13}]}, "ground_state": {"method": "r²SCAN+U", "program": "dft", "energy_above_hull_meV_per_atom": 29, "magnetic_order": "antiferromagnetic"}, "notes_on_the_results": {"notes": ["They are fitted to E = −Σ J e·e over pairs of unit vectors, so a positive J favours parallel spins. There are 7 couplings, out to 9.0 Å, which take in those of longer bonds. Of the couplings, 4 are too small to tell from none, and taken as none. The fit has no separate term for 2 bonds within that reach, the shortest at 8.37 Å, so their couplings are either missing or taken in by others. The fit misses the energies by 0.00 meV per spin, where those energies span 3.6 meV per spin.", "All of one atom's couplings add up to: W +2.26 meV. In such a sum each counts as positive where it favours this order. In the model, parallel spins lie 0.91 meV per spin above this order, with the structure held.", "Cooled in UppASD, the model ends in a spiral or canted state, 0.20 meV per spin below this order. That gain is 15.0% of the cooled state's energy. In that state the W–W pairs at 4.95 Å that are opposed in this order have a mean cosine of +0.31, and the W–W pairs at 4.95 Å that are parallel in this order have a mean cosine of +0.31.", "In a classical Monte Carlo (UppASD) the cooled state orders at 2.7 K, against 10 K in mean field. Since that state isn't the collinear order that was calculated, neither of its temperatures is given as a value. In one direction its order has next to no stiffness, since its layers or chains are hardly coupled or since couplings cancel, and a lone layer or chain of such spins never quite orders. So the Monte Carlo's figure is only an estimate: the temperature at which the order spreads across the finite sample that was simulated, or across one of its layers. Whether and where the real crystal orders would depend on its anisotropy and on quantum fluctuations, which are left out.", "The remaining notes are on the crystal's structure and ground state.", "The crystal's relaxation began in space group P-3m1 with 12 atoms in the primitive cell, and didn't keep that symmetry."]}, "run_times": {"this_property": ["r²SCAN+U single point, 17 runs (spin-polarised): from 11 s (24 atoms, 32 k-points) to 36 s (48 atoms, 18 k-points) on 16 vCPUs, summing to 7.3 min.", "UppASD, classical Heisenberg Monte Carlo temperature scan with the model's ground state (2 spins and 6 couplings per cell, supercells of some thousands of spins): 99 s on 16 vCPUs (AMD EPYC).", "Together these used 2.4 vCPU-hours."]}}